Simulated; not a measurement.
{"formula": "KBrO4", "space_group": "Pnma", "property": "relaxed structure and formation energy", "method": {"name": "r²SCAN", "program": "dft", "known_error": "On oxides and halides in our tests, it missed measured formation enthalpies by 0.07 eV per atom and volumes by 1% on average. Its competing phases and elements may have used one too. Put on one zero, their energies agreed within 0.13 meV per atom in nine of ten, but about one magnetic run in fifty ended in another state."}, "notes": ["A learned potential took the relaxation's first steps, and DFT finished it. No distortion of lower symmetry was looked for, except any that an order of spins or orbitals brings, so the crystal may be unstable against one.", "The hull is built from a list of measured and predicted phases of these elements, in the same method. Most of those were relaxed by a learned potential and then loosely by DFT, which in a few left the potential's cell as it was.", "A label such as O1 counts that element's sites, in the structure's order.", "The formation energy is relative to bcc K, solid Br₂ and O₂ molecules.", "Our list of phases has no other structure of this formula, so none was compared.", "The gap in r²SCAN is typically 20 to 30% too narrow, by our tests."], "values": {"formation_energy_eV_per_atom": -0.421, "energy_above_hull_meV_per_atom": 260, "cohesive_energy_eV_per_atom": 2.68, "band_gap_eV": 4.23, "gap_is_direct": false, "least_direct_gap_eV": 4.27, "density_g_per_cm3": 3.09, "volume_Å3_per_atom": 16.39, "magnetic_order": "none", "dimensions_of_bonding": 3, "is_polar": false, "nearest_neighbours_Å": {"Br–O": 1.62, "K–O": 2.77}, "neighbours": {"K": "10 O at 2.77 to 3.21 Å [2 more O at 3.63 Å]", "Br": "4 O (2 at 1.62 and 2 at 1.63 Å) [BrO₄ tetrahedron]", "O1": "1 Br at 1.62 Å and 3 K (1 at 2.91 and 2 at 3.21 Å)", "O2": "1 Br at 1.62 Å and 1 K at 2.77 Å", "O3": "1 Br at 1.63 Å and 3 K (1 at 2.83, 1 at 2.92 and 1 at 3.06 Å)"}, "lowest_mixture_of_other_formulas": [{"formula": "O2", "space_group": "C2/m", "share_of_atoms": 0.667, "formation_energy_eV_per_atom": -0.028, "structure_is_from": "the Materials Project"}, {"formula": "KBr", "space_group": "Fm-3m", "share_of_atoms": 0.333, "formation_energy_eV_per_atom": -1.988, "structure_is_from": "the Materials Project"}], "energy_above_that_mixture_meV_per_atom": 260}, "measured": ["Measured at an unlisted temperature: a = 8.930 Å, b = 5.921 Å and c = 7.488 Å (Siegel et al., Inorganic Chemistry 8, 1190, 1969; COD 4343799). The relaxed volume is 0.7% smaller. In the measured cell, the relaxed fractional coordinates put every atom within 0.05 Å of its measured place.", "The measured enthalpy of formation is −0.497 eV per atom, at 298 K, taken here to be of the form with space group Pnma (quoted on the web site wiki.potsdam.edu). Measured enthalpies take bromine as liquid, and the calculation as solid.", "A measured enthalpy of formation is usually for about 298 K, and from the elements in their standard states. It includes zero-point motion and the heat that the compound and its elements take up from 0 K, which a calculated formation energy leaves out.", "Measured: formation enthalpy -287.9 kJ/mol, or -0.4973 eV/atom (298 K).", "Measured: volume 16.50 Å³/atom (diffraction)."], "structure": {"cell": {"a": 8.926, "b": 5.881, "c": 7.492}, "sites": [["K", "4c", 0.1779, 0.25, 0.1615], ["Br", "4c", 0.0719, 0.25, 0.6845], ["O", "4c", 0.2125, 0.25, 0.5474], ["O", "4c", 0.4149, 0.25, 0.9235], ["O", "8d", 0.0815, 0.0259, 0.8111]], "relaxed_in": "r²SCAN", "before_relaxation": {"source": "a measured one from the Crystallography Open Database", "space_group": "Pnma", "cell": {"a": 8.93, "b": 5.921, "c": 7.488}, "sites": [["K", "4c", 0.1776, 0.25, 0.1623], ["Br", "4c", 0.0702, 0.25, 0.6847], ["O", "4c", 0.207, 0.25, 0.548], ["O", "4c", 0.414, 0.25, 0.923], ["O", "8d", 0.0811, 0.0277, 0.809]]}}, "notes_on_the_results": {"notes": ["The relaxed crystal is itself among the listed phases, one from the Materials Project, and the Materials Project or the COD lists a sample in its space group.", "No moments survive from a start with parallel spins.", "The band gap is indirect, from a point near k = (0, 0, 0.29) to Γ. At their nearest, the two edges' k-points lie 0.24 Å⁻¹ apart. The least direct gap lies at Γ. Here k is in the reciprocal axes of the conventional cell."]}, "run_times": {"relaxation_and_ground_state": ["The learned potential PET-MAD, first guess at the structure, which DFT may not use (24 atoms): 16 s on 4 vCPUs (AMD EPYC).", "r²SCAN single point, 2 runs (24 atoms): 13 s (24 k-points, spin-polarised) and 15 s (120 k-points) on 4 vCPUs (AMD EPYC).", "r²SCAN relaxation (24 atoms, 24 k-points, 6 steps): 25 s on 4 vCPUs (Intel Xeon Platinum 8488C).", "r²SCAN single point with band energies, 2 runs (24 atoms, 24 k-points): 9 s (bands at 22 k-points) and 11 s (bands at 54 k-points) on 16 vCPUs (AMD EPYC).", "Together these used 9.9 vCPU-minutes."]}}